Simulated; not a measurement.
{"formula": "BiO2", "space_group": "I4_1/amd", "property": "orbital make-up of the electronic states", "method": {"name": "r²SCAN, with Löwdin's projections of the states", "program": "our DFT code", "known_error": "In our tests on 61 crystals, our DFT code and VASP agreed within 0.05 eV on a centre and 1 point on a share nine times in ten, but another choice of orbitals often changes a share by 10 to 60% of itself, and typically moves a centre by 0.1 eV, or by 0.3 for an early metal's d and 0.7 for a metal's p."}, "notes": ["Our DFT code projects the states on free atoms' orbitals, made orthogonal by Löwdin's method, and our own script averages over energy, so counts and shares are approximate.", "A shell's centre is the mean energy of the middle 80% of its filled states, over all its element's atoms, and its marks are the means around their 10% and 90% points. Its count includes its share of the bonds, so a formally empty shell has one too.", "What a shell has below the lowest energy that is counted, as in the 2s bands of N, O and F, is left out, so its count can be short.", "Energies are from the Fermi level, and states are counted down to −12 eV, or −17 for Bi 6s. A shell may have gaps between its marks, so its centre is a mean and needn't be a level. Weight in a distant band can pull a mark far out, and the centre too.", "Densities of states are of both spins, and are converged to about 5%, except beside narrow peaks and in dips. Those at the Fermi level are averaged over about 0.1 eV, so beside a steep edge they take in its tail.", "The rest of the states lies in shells that aren't named, such as most elements' outer s, or in no orbital, as between the atoms.", "These states are calculated without spin–orbit coupling, which would split Bi 6p."], "caution": "The crystal's structure or ground state is in some doubt; see the notes after the results.", "values": {"filled_shells": {"Bi 6s": {"electrons_per_atom": 1.5, "centre_eV": -9.25, "lower_mark_eV": -11.3, "upper_mark_eV": -1.5}, "Bi 6p": {"electrons_per_atom": 1.2, "centre_eV": -4.9, "lower_mark_eV": -6.2, "upper_mark_eV": -3.0}, "O 2p": {"electrons_per_atom": 4.9, "centre_eV": -3.48, "lower_mark_eV": -6.8, "upper_mark_eV": -1.9}}, "states_at_the_fermi_level_per_eV_per_atom": 0.23, "mean_states_per_eV_per_atom_in_ranges_from_the_fermi_level": {"−1.5 to 0 eV": 0.19, "−0.3 to 0 eV": 0.19, "0 to 0.3 eV": 0.35, "0 to 1.5 eV": 0.22}, "shares_at_the_fermi_level_percent": {"O 2p": 66, "Bi 6s": 25, "Bi 6p": 5, "the rest": 4}, "states_at_the_fermi_level_per_eV_per_atom_of_its_element": {"Bi 6s": 0.17, "Bi 6p": 0.031, "O 2p": 0.22}}, "structure": {"origin_choice": 2, "cell": {"a": 4.241, "c": 11.665}, "sites": [["Bi", "4a", 0, 0.75, 0.125], ["O", "8e", 0, 0.25, 0.0699]], "relaxed_in": "r²SCAN", "starting_structure": "a calculated one from the Alexandria database"}, "ground_state": {"method": "r²SCAN", "program": "our DFT code", "energy_above_hull_meV_per_atom": 124, "magnetic_order": "none"}, "notes_on_the_results": {"notes": ["Within 1.5 eV of the Fermi level the density of states, per eV and atom and averaged over about 0.1 eV, is highest (0.51) at +0.45 eV. It stays above half of that from +0.08 to +0.68 eV. Within 1.5 eV of the Fermi level it is lowest (0.000) at the upper end of that range.", "The remaining notes are on the crystal's structure and ground state.", "The crystal lies 124 meV per atom above another structure of this formula, a measured one (COD 9009765) in space group C2/c.", "By the formula's charges, its Bi has a partly filled s shell, so in the real crystal those ions may split into two valences and open a gap. In our tests BaBiO₃, SrBiO₃ and BiO₂ were metals with one Bi site, but had gaps in lower forms with two."]}, "run_times": {"this_property": ["Our DFT code, r²SCAN single point with density of states (6 atoms, 9×9×9 k-mesh, 17×17×17 k-mesh for the density of states): 8 s on 16 vCPUs (AMD EPYC)."]}}